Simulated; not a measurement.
{"material": "amorphous Bi₅₉Nb₄₁ oxide", "nominal_atomic_percent": {"Bi": 20.27, "Nb": 14.09, "O": 65.64}, "how_its_cells_were_made": "The learned potential PET-MAD-S 1.6 cooled 6 melts of about 99 atoms (starting temperature 3700 to 4300 K) at 82 to 94 K/ps, with its pressure corrected to DFT's, to 45% of their starting temperature, and then to 300 K in a few ps. VASP, in r²SCAN+rVV10 without spin, then relaxed each glass's atoms and volume at 0 K. Springs kept the hot anions from pairing. So fast a quench leaves more disorder than a real glass has, and the composition may really crystallise or unmix.", "cell": "Number 3 of 6. One cell's values scatter about the glass's.", "atoms_in_the_cell": {"Bi": 20, "Nb": 14, "O": 65}, "structure": {"method": "A learned potential's quench, last relaxed in r²SCAN+rVV10 by our DFT code.", "cubic_cell_side_angstrom": 11.848, "positions_angstrom": {"Bi": [[1.7, 0.68, 6.75], [1.45, 4.04, 8.46], [3.38, 11.1, 1.3], [2.36, 7.77, 9.98], [5.68, 6.29, 3.09], [8.09, 4.63, 10.65], [3.25, 4.69, 5.11], [6.89, 10.96, 0.17], [4.09, 9.41, 6.72], [10.82, 10.16, 7.15], [9.75, 5.2, 6.94], [7.01, 11.47, 7.3], [5.09, 2.76, 0.32], [11.54, 9.95, 10.44], [11.55, 4.47, 3.85], [8.8, 8.93, 4.46], [10.12, 2.15, 8.78], [1.27, 1.77, 2.73], [0.9, 9.56, 4.0], [6.63, 3.06, 5.76]], "Nb": [[6.02, 7.83, 11.73], [7.85, 3.89, 2.1], [4.04, 0.95, 4.49], [6.57, 6.39, 6.82], [7.69, 0.8, 2.98], [1.48, 1.52, 10.59], [4.72, 5.53, 9.45], [4.08, 10.68, 9.97], [4.37, 2.11, 8.55], [5.73, 10.19, 3.81], [10.57, 11.27, 2.04], [10.48, 2.85, 0.65], [0.84, 7.21, 6.56], [9.93, 1.54, 5.3]], "O": [[11.15, 1.1, 1.32], [10.6, 9.79, 3.44], [5.79, 1.53, 7.38], [11.34, 2.4, 4.13], [0.36, 2.13, 8.72], [9.02, 2.28, 1.82], [0.62, 7.81, 8.31], [2.73, 9.9, 11.09], [1.71, 3.97, 3.81], [1.02, 10.49, 5.81], [4.48, 7.26, 10.41], [8.98, 10.12, 6.16], [6.44, 6.03, 8.8], [4.47, 2.82, 4.81], [11.56, 3.9, 1.82], [3.12, 9.26, 8.72], [7.42, 8.92, 0.54], [5.96, 0.6, 4.12], [2.05, 1.29, 4.71], [9.61, 2.48, 10.79], [5.22, 7.64, 7.09], [3.74, 0.25, 6.28], [8.04, 7.29, 6.27], [7.75, 4.61, 7.09], [10.29, 4.28, 8.73], [4.79, 4.61, 11.0], [3.19, 0.5, 9.22], [3.56, 1.06, 2.61], [8.7, 11.48, 1.61], [5.97, 4.17, 2.19], [3.9, 10.69, 4.04], [5.89, 8.41, 4.08], [8.45, 5.22, 3.1], [7.65, 10.65, 3.69], [4.63, 11.8, 11.54], [7.08, 6.32, 11.53], [5.57, 10.5, 1.87], [7.74, 2.64, 3.79], [10.0, 3.3, 6.08], [6.59, 1.18, 1.59], [0.67, 5.33, 6.39], [2.66, 2.7, 7.3], [5.18, 10.66, 8.35], [9.99, 10.52, 9.17], [5.79, 5.36, 5.43], [6.06, 10.35, 5.86], [11.39, 8.04, 5.49], [2.43, 7.67, 5.84], [4.99, 7.52, 1.34], [2.94, 5.96, 8.78], [8.16, 1.23, 5.98], [0.47, 11.82, 10.11], [10.84, 10.22, 0.55], [10.87, 0.5, 6.52], [9.66, 0.49, 3.73], [5.36, 2.04, 10.06], [0.31, 2.73, 11.37], [3.73, 5.85, 3.48], [7.09, 3.33, 0.06], [4.73, 3.98, 8.22], [2.7, 2.91, 9.93], [9.27, 4.52, 0.59], [2.2, 0.89, 0.31], [5.56, 9.57, 10.74], [0.65, 11.41, 2.84]]}}, "density": {"method": "The volume that VASP's r²SCAN+rVV10 gave after the learned potential's quench.", "known_error": "It was 4% from the measured density (root mean square) in 45 oxide glasses and dense films.", "g_per_cm3": 6.51}, "thermal_conductivity": {"method": "Calculated by the harmonic theory of Allen and Feldman, in r²SCAN+rVV10 without spin, by our plane-wave PAW DFT code. That relaxed the cell's atoms again at its volume, to 0.003 eV/Å, and found its force constants by perturbation theory, at 500 eV and Γ. They were interpolated to 4×4×4 wavevectors, with the long-ranged forces of the Born charges. A mode's diffusivity sums its couplings to the others by the heat flux, and we gave that sum's delta function a Gaussian's standard deviation of 0.92 meV, which is four spacings of the lower half of the modes. The modes have Bose–Einstein statistics, and the structure is frozen at every temperature. Anharmonicity, the long free paths of sound waves, any electrons' heat and a film's interfaces are left out.", "known_error": "It usually reads low, and it failed its check on films. For about 55 bulk oxide glasses at room temperature, it gave a median 0.8 of the measured value, and 0.65 to 1.1 for eight in ten. About a quarter of those were measured as diffusivities, which we multiplied by our own heat capacities. For 19 oxide and nitride films the median was 0.8 too, but that range was 0.5 to 1.6, and it predicted the changes between one laboratory's films no better than assuming none. In–Zn and In–Ga–Zn oxides read 0.45 to 0.75, and no oxide of Hf or Zr could be checked. Other temperatures are nearly unchecked, and the cold values can be much lower still, as Si₃N₄'s was at 100 K.", "at_300_k_w_per_m_k": 0.526, "along_x_y_and_z_at_300_k_w_per_m_k": [0.511, 0.53, 0.538], "by_temperature_w_per_m_k": {"100 K": 0.285, "150 K": 0.377, "200 K": 0.443, "250 K": 0.492, "300 K": 0.526, "400 K": 0.57, "500 K": 0.595, "600 K": 0.61}}, "dielectric_response": {"method": "Perturbation theory in r²SCAN+rVV10 by our DFT code, on a shifted 2×2×2 mesh, with the ions' part from the harmonic modes at Γ. One soft mode can dominate that part in a cell.", "known_error": "These weren't themselves checked against measurements. In 356 oxide cells both constants were a median 2% above those of a method in VASP, whose static constant erred by about 25% against measured oxides. That one was 1.6 to 1.8 times too high for five of nine films with much La or Zr, and only 0.4 to 0.6 of the four highest measured constants, those of Nb₂O₅, SrTa₂O₆, LaLuO₃ and a bismuth borate.", "electronic_dielectric_constant": 4.67, "static_dielectric_constant": 28.9, "mean_born_charges_e": {"Bi": 4.14, "Nb": 5.82, "O": -2.53}}, "run_times": ["r²SCAN+rVV10 relaxation, perturbation theory with a field and Allen–Feldman sums in our DFT code (99 atoms): 864 s on 16 vCPUs (AMD EPYC)."]}